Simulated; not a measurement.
{"formula": "La3ScO6", "space_group": "Cmc2_1", "property": "orbital make-up of the electronic states", "method": {"name": "r²SCAN, with Löwdin's projections of the states", "program": "our DFT code", "known_error": "In our tests on 61 crystals, our DFT code and VASP agreed within 0.05 eV on a centre and 1 point on a share nine times in ten, but another choice of orbitals often changes a share by 10 to 60% of itself, and typically moves a centre by 0.1 eV, or by 0.3 for an early metal's d and 0.7 for a metal's p."}, "notes": ["Our DFT code projects the states on free atoms' orbitals, made orthogonal by Löwdin's method, and our own script averages over energy, so counts and shares are approximate.", "A shell's centre is the mean energy of the middle 80% of its filled states, over all its element's atoms, and its marks are the means around their 10% and 90% points. Its count includes its share of the bonds, so a formally empty shell has one too.", "What a shell has below the lowest energy that is counted, as in the 2s bands of N, O and F, is left out, so its count can be short.", "Energies are from the valence-band top, and states are counted down to −12 eV. A shell may have gaps between its marks, so its centre is a mean and needn't be a level. Weight in a distant band can pull a mark far out, and the centre too.", "The shares of the highest filled and the lowest empty state are means over any states that are degenerate with them. Those within 0.3 eV can differ, since a flatter band nearby can outweigh that state.", "The rest of the states lies in shells that aren't named, such as most elements' outer s, or in no orbital, as between the atoms. At the lowest empty state it is so large that the named shells are a poor description. Most metals' empty p shells aren't projected on, so their neighbours' counts and shares take in part of that weight.", "The d shells of La and Sc are wide enough to take in part of the neighbours' states, so their weight in the filled states can be too high.", "The f shell of La is empty in the free atom, so its count is mixed in from other states, and its weight in the filled states depends much on the projection.", "r²SCAN puts the empty f levels of La too low, so their share of the lowest empty states can be too high.", "The remaining notes are on the crystal's structure and ground state.", "The gap in r²SCAN is typically 20 to 30% too narrow, by our tests."], "values": {"filled_shells": {"La 5d": {"electrons_per_atom": 1.2, "centre_eV": -1.72, "lower_mark_eV": -2.4, "upper_mark_eV": -0.8}, "La 4f": {"electrons_per_atom": 0.2, "centre_eV": -0.85, "lower_mark_eV": -1.9, "upper_mark_eV": -0.2}, "Sc 3d": {"electrons_per_atom": 1.3, "centre_eV": -1.57, "lower_mark_eV": -2.3, "upper_mark_eV": -0.6}, "O 2p": {"electrons_per_atom": 4.8, "centre_eV": -1.22, "lower_mark_eV": -2.2, "upper_mark_eV": -0.3}}, "shares_within_0.3_eV_of_the_valence_band_top_percent": {"O 2p": 89, "La 4f": 3, "La 5d": 2, "Sc 3d": 1, "the rest": 5}, "shares_within_0.3_eV_of_the_conduction_band_bottom_percent": {"La 5d": 44, "La 4f": 19, "Sc 3d": 16, "O 2p": 8, "the rest": 13}, "shares_of_the_highest_filled_state_percent": {"O 2p": 91, "La 4f": 3, "La 5d": 1, "Sc 3d": 1, "the rest": 4}, "shares_of_the_lowest_empty_state_percent": {"La 5d": 24, "La 4f": 18, "Sc 3d": 12, "O 2p": 7, "the rest": 40}}, "structure": {"cell": {"a": 9.439, "b": 11.848, "c": 5.83}, "sites": [["La", "4a", 0, 0.1046, 0], ["La", "8b", 0.1948, 0.393, 0.0387], ["Sc", "4a", 0, 0.3117, 0.5695], ["O", "4a", 0, 0.284, 0.2276], ["O", "4a", 0, 0.4599, 0.7304], ["O", "8b", 0.1539, 0.239, 0.7431], ["O", "8b", 0.1598, 0.0124, 0.2714]], "relaxed_in": "r²SCAN", "starting_structure": "a calculated one from the Alexandria database"}, "ground_state": {"method": "r²SCAN", "program": "our DFT code", "energy_above_hull_meV_per_atom": 62, "magnetic_order": "none"}, "notes_on_the_results": {"notes": ["The remaining notes are on the crystal's structure and ground state.", "Another structure of this formula, one from the Materials Project in space group R-3, lies 18 meV per atom below the crystal."]}, "run_times": {"this_property": ["Our DFT code, r²SCAN single point with density of states (20 atoms, 80 k-points, 640-point k-mesh for the density of states): 52 s on 16 vCPUs (AMD EPYC)."]}}